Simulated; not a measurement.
{"formula": "Ca2NiGa3", "space_group": "P6_3/mmc", "property": "plasma frequency and Fermi velocity", "method": {"name": "r²SCAN", "program": "The DFT code and BoltzTraP2 26.3.1", "known_error": "In our tests on 28 metals, its plasma frequencies missed the measured ones by 13% in the median and were mostly too high, most of all in the magnets Fe and FeSn, at 1.7 and 2.6 times the measured."}, "notes": ["BoltzTraP2 interpolated the bands from 1296 irreducible k-points. The sums over the Fermi surface are at 300 K, without spin–orbit coupling. The plasma frequency is Drude's, unscreened. All electrons are taken to have one mean free path λ, which isn't calculated. Correlations that make electrons heavier are left out."], "caution": "The crystal's structure or ground state is in some doubt; see the notes after the results.", "values": {"plasma_frequency_eV": 3.88, "rms_fermi_velocity_1e5_m_per_s": 5.65, "resistivity_times_mean_free_path_1e-16_ohm_m2": 19.3, "lowest_plasma_frequency_eV": 3.24, "highest_plasma_frequency_eV": 4.17, "resistivity_times_mean_free_path_along_best_axis_1e-16_ohm_m2": 17.6, "resistivity_times_mean_free_path_along_worst_axis_1e-16_ohm_m2": 23.9}, "structure": {"cell": {"a": 5.541, "c": 8.399}, "sites": [["Ca", "4f", "1/3", "2/3", 0.0548], ["Ni", "2a", 0, 0, 0], ["Ga", "6h", 0.8408, 0.6816, 0.25]], "relaxed_in": "r²SCAN", "starting_structure": "a calculated one from the Alexandria database"}, "ground_state": {"method": "r²SCAN", "program": "dft", "energy_above_hull_meV_per_atom": 50, "magnetic_order": "none"}, "notes_on_the_results": {"notes": ["The plasma frequency is 4.17 eV in the ab plane and 3.24 along c, with a root mean square of 3.88. On their own k-mesh, these sums have 0.34 states per eV and atom at the Fermi level.", "The resistivity times λ is 17.6 × 10⁻¹⁶ Ω m² in the ab plane and 23.9 along c, with a harmonic mean of 19.3.", "The remaining notes are on the crystal's structure and ground state.", "Another structure of this formula, one from Alexandria in space group Cm, lies 9 meV per atom below the crystal."]}, "run_times": {"this_property": ["r²SCAN single point with band energies (12 atoms, 245 k-points, bands at 48 k-points): 44 s on 4 vCPUs (Intel Xeon).", "r²SCAN single point with band energies, 8 runs (12 atoms, 245 k-points): from 9 s (bands at 95 k-points) to 72 s (bands at 1,296 k-points) on 16 vCPUs, summing to 3.6 min.", "BoltzTraP2, band interpolation and Boltzmann transport, 5 runs (12 atoms, 6 bands): from 4 s (48 irreducible k-points) to 14 s (1,296 irreducible k-points) on 4 vCPUs (Intel Xeon), summing to 33 s.", "Together these used 63 vCPU-minutes."]}}